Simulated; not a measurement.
{"formula": "KTl2YCl6", "space_group": "P2_1/c", "property": "relaxed structure and formation energy", "method": {"name": "r²SCAN+rVV10", "program": "our DFT code"}, "notes": ["A learned potential took the relaxation's first steps, and DFT finished it. No distortion of lower symmetry was looked for, except any that an order of spins or orbitals brings, so the crystal may be unstable against one.", "The values with spin–orbit coupling rest on a further run, with no atom moved. All the others leave it out. In our tests on six compounds, our DFT code and VASP differed by 0.01 eV per atom on average in the coupling's effect on the formation energy.", "The hull is built from a list of measured and predicted phases of these elements, in the same method. Most of those were relaxed by a learned potential and then loosely by DFT, which in a few left the potential's cell as it was.", "In our tests the cohesive energies of 22 transition metals missed by 0.4 eV per atom on average, and a compound carries its elements' errors in proportion.", "Without spin–orbit coupling, which lowers free atoms of Tl, Pb, Bi and Po, the cohesive energy is too high.", "A label such as Cl1 counts that element's sites, in the structure's order.", "The formation energy is relative to bcc K, hcp Tl, hcp Y (ferromagnetic in r²SCAN+rVV10, unlike the real metal; the moments lower that metal by about 40 meV per Y atom) and Cl₂ molecules.", "Our list of phases has no other structure of this formula, so none was compared.", "The gap of a halide in r²SCAN+rVV10 is typically 25 to 35% too narrow, by our tests.", "With spin–orbit coupling a gap in r²SCAN+rVV10 is usually too narrow, so it needn't be nearer the real one than the gap without."], "values": {"formation_energy_eV_per_atom": -2.052, "energy_above_hull_meV_per_atom": 24, "cohesive_energy_eV_per_atom": 3.84, "band_gap_eV": 4.69, "gap_is_direct": true, "least_direct_gap_eV": 4.69, "density_g_per_cm3": 4.1, "volume_Å3_per_atom": 30.34, "magnetic_order": "none", "formation_energy_with_spin_orbit_eV_per_atom": -2.015, "band_gap_with_spin_orbit_eV": 4.31, "least_direct_gap_with_spin_orbit_eV": 4.31, "dimensions_of_bonding": 3, "is_polar": false, "nearest_neighbours_Å": {"Y–Cl": 2.63, "K–Cl": 3.02, "Tl–Cl": 3.09}, "neighbours": {"K": "6 Cl (2 at 3.02, 2 at 3.06 and 2 at 3.07 Å) [KCl₆ octahedron, angles 82 to 98°]", "Tl": "7 Cl at 3.09 to 3.52 Å [1 more Cl at 3.91 Å]", "Y": "6 Cl (2 at 2.63 and 4 at 2.64 Å) [YCl₆ octahedron]", "Cl1": "1 Y at 2.64 Å, 1 K at 3.06 Å and 3 Tl (1 at 3.15, 1 at 3.42 and 1 at 3.52 Å)", "Cl2": "1 Y at 2.64 Å, 1 K at 3.07 Å and 2 Tl at 3.24 and 3.36 Å", "Cl3": "1 Y at 2.63 Å, 1 K at 3.02 Å and 2 Tl at 3.09 and 3.19 Å"}, "lowest_mixture_of_other_formulas": [{"formula": "K2YCl5", "space_group": "Pnma", "share_of_atoms": 0.4, "formation_energy_eV_per_atom": -2.572, "structure_is_from": "the Materials Project"}, {"formula": "Tl2YCl5", "space_group": "Pnma", "share_of_atoms": 0.4, "formation_energy_eV_per_atom": -2.012, "structure_is_from": "Alexandria"}, {"formula": "TlCl", "space_group": "Pm-3m", "share_of_atoms": 0.2, "formation_energy_eV_per_atom": -1.214, "structure_is_from": "the Materials Project"}], "energy_above_that_mixture_meV_per_atom": 24}, "structure": {"cell": {"a": 7.132, "b": 8.07, "c": 12.377, "beta": 121.6}, "sites": [["K", "2a", 0, 0, 0], ["Tl", "4e", 0.2072, 0.0843, 0.7439], ["Y", "2d", 0.5, 0, 0.5], ["Cl", "4e", 0.1463, 0.1639, 0.4558], ["Cl", "4e", 0.277, 0.7194, 0.4331], ["Cl", "4e", 0.3946, 0.0508, 0.2644]], "relaxed_in": "r²SCAN+rVV10", "before_relaxation": {"source": "a calculated one from the Alexandria database", "space_group": "P2_1/c", "cell": {"a": 7.473, "b": 8.13, "c": 12.994, "beta": 123.17}, "sites": [["K", "2a", 0, 0, 0], ["Tl", "4e", 0.2121, 0.0671, 0.7348], ["Y", "2d", 0.5, 0, 0.5], ["Cl", "4e", 0.1635, 0.1718, 0.4574], ["Cl", "4e", 0.259, 0.7294, 0.4259], ["Cl", "4e", 0.3916, 0.0574, 0.2711]]}}, "notes_on_the_results": {"notes": ["Through its 7 Cl, Tl shares edges with 3 Tl and 3 Y, and corners with 4 Tl and 1 Y. Through its 6 Cl, Y shares edges with 6 Tl, and corners with 2 Tl. That count leaves out K.", "No moments survive from a start with parallel spins.", "The band gap is direct, at Γ."], "on_the_method": {"known_error": "On compounds with a large volume per atom in our tests, it missed measured formation enthalpies by 0.06 eV per atom and volumes by 1.7% on average. Its competing phases and elements may have used any of our builds. Put on one zero, their energies agreed within 0.13 meV per atom in nine of ten, but about one magnetic run in fifty ended in another state."}}, "run_times": {"relaxation_and_ground_state": ["The learned potential PET-MAD, first guess at the structure, which DFT may not use (20 atoms): 14 s on 4 vCPUs (AMD EPYC).", "Our DFT code, r²SCAN+rVV10 single point (20 atoms, 24 k-points, spin-polarised): 19 s on 16 vCPUs (Intel Xeon).", "Our DFT code, r²SCAN+rVV10 single point (20 atoms, 12 k-points): 8 s on 4 vCPUs (AMD EPYC).", "Our DFT code, r²SCAN+rVV10 relaxation, 2 runs (20 atoms): 17 s (72 k-points, 2 steps) and 32 s (24 k-points, 7 steps) on 16 vCPUs (Intel Xeon).", "Our DFT code, r²SCAN+rVV10 single point with band energies, 2 runs (20 atoms, 24 k-points): 13 s (bands at 35 k-points) and 20 s (bands at 53 k-points) on 16 vCPUs (Intel Xeon).", "Our DFT code, r²SCAN+rVV10+SOC single point with band energies, 2 runs (20 atoms, 12 k-points): 27 s (bands at 12 k-points) and 27 s (with a search for the band edges over many further k-points) on 16 vCPUs (Intel Xeon).", "Together these used 43 vCPU-minutes."]}}